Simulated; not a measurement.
{"formula": "HfVN", "space_group": "P4/nmm", "property": "electric field gradients and quadrupole couplings", "method": {"name": "r²SCAN", "program": "dft", "known_error": "In our tests on 74 crystals, 83 quadrupole couplings of various elements lay typically 10% from the measured ones, and within 25% four times in five, though small ones can be far off."}, "notes": ["The gradients are for atoms at rest. Vzz is the tensor's principal value of largest size. A coupling is the size of eQVzz/h, for the isotope's tabulated quadrupole moment Q (Stone, IAEA, INDC(NDS)-0833, 2021).", "Spin–orbit coupling is left out, which can move the gradients at and beside Hf. In our tests it moved some heavy elements' by next to nothing, and Bi's in Bi₂Se₃ by over half."], "caution": "Some of these results are doubtful; see the notes after them.", "values": {"sites": {"Hf": {"Vzz_1e21_V_per_m2": -6.5, "asymmetry": 0.0, "isotope": "177Hf", "quadrupole_coupling_size_MHz": 530, "highest_NQR_line_MHz": 114}, "V": {"Vzz_1e21_V_per_m2": 0.36, "asymmetry": 0.0, "Vzz_axis": "along c (towards a neighbouring N)", "isotope": "51V", "quadrupole_coupling_size_MHz": 0.447, "highest_NQR_line_MHz": 0.096}, "N": {"Vzz_1e21_V_per_m2": -0.02}}}, "structure": {"origin_choice": 2, "cell": {"a": 3.189, "c": 7.308}, "sites": [["Hf", "2c", 0.25, 0.25, 0.163], ["V", "2c", 0.25, 0.25, 0.5716], ["N", "2c", 0.25, 0.25, 0.8553]], "relaxed_in": "r²SCAN", "starting_structure": "a guess, made by putting other elements into another crystal's structure, and relaxing or resizing it with learned potentials"}, "ground_state": {"method": "r²SCAN", "program": "dft", "energy_above_hull_meV_per_atom": 0, "magnetic_order": "none"}, "notes_on_the_results": {"notes": ["By Löwdin's projections, V's d orbitals hold 3.94 electrons, and dxy + dx²−y² − (dxz + dyz)/2 − dz² is +0.31, with z along the axis of Vzz. These counts move charge from anions to cations, so they compare only between sites with like neighbours, and to about 0.03 electron. A positive imbalance makes Vzz more positive, but uneven p orbitals, which aren't counted, often outweigh it.", "At Hf and N, a coarser mesh of k-points may change the gradient by up to a quarter, or by 0.04 × 10²¹ V/m² where it is small.", "At N the asymmetry comes out as 0.00, and 14N's coupling and highest NQR line as 0.01 and 0.008 MHz. Only Vzz is given as a value, and it shows only that the gradient is near zero, since in a metal so small a one may be mostly the k-mesh's noise."]}, "run_times": {"this_property": ["r²SCAN single point with electric field gradients (6 atoms, 5,184 k-points): 10 s on 16 vCPUs (AMD EPYC).", "r²SCAN single point with electric field gradients (6 atoms, 2,352 k-points): 19 s on 4 vCPUs (AMD EPYC).", "r²SCAN single point (6 atoms, 1,152 k-points): 16 s on 4 vCPUs (AMD EPYC).", "Together these used 5.0 vCPU-minutes."]}}